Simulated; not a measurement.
{"formula": "Sr2NiMoO6", "space_group": "I4/m", "property": "surface energy and band edges", "of": {"face": "(1 0 1)", "termination": "half a plane of Ni, with O at 1.01 Å beneath it as cut"}, "method": {"name": "r²SCAN+U (U = 2.4 eV on Ni and 2.7 eV on Mo) on a slab, with HSE06 for the band edges that are marked so", "program": "dft", "known_error": "Magnets with a gap are untested, and on ten faces of other crystals ionisation energies were on average 0.8 eV too low in r²SCAN and 0.4 eV off in HSE06, and up to 1.7 and 1.1 too low. No slab in those tests had a U."}, "notes": ["The slab was started in the crystal's magnetic order, and no other was tried at the face.", "The band edges are the crystal's own, and leave out the face's states in the gap.", "The moments are sizes, for each element's outermost atoms, however deep those lie. Each is within a sphere whose radius is about 0.4 of its atom's shortest bond, so a change in that bond at the face changes the value by that alone.", "The cut leaves half of one plane on each side, and a face that ends in a whole plane can have very different values.", "The cut breaks 22.4 Sr–O (2.60 to 3.00 Å) and 11.2 Ni–O (2.05 to 2.06 Å) bonds per nm², for the two new faces together.", "With a U, the d or f electrons at a face may have several states, and no other was sought.", "The slab is bare and stoichiometric. A learned potential (PET-OMat) chose its cut and starting positions, from which r²SCAN+U relaxed it, with its middle held. A reconstruction may have been missed.", "The remaining notes are on the crystal's structure and ground state.", "In our tests on oxides of divalent Mn or Ni, the gap in r²SCAN with a U was mostly too narrow, by up to 1.8 eV.", "r²SCAN+U can choose the wrong magnetic order, or give one to a crystal that really has none."], "caution": "Some of these results are doubtful; see the notes after them.", "structure": {"cell": {"a": 5.541, "c": 7.947}, "sites": [["Sr", "4d", 0, 0.5, 0.25], ["Ni", "2a", 0, 0, 0], ["Mo", "2b", 0, 0, 0.5], ["O", "4e", 0, 0, 0.2589], ["O", "8h", 0.2229, 0.2948, 0]], "relaxed_in": "r²SCAN+U (U = 2.4 eV on Ni and 2.7 eV on Mo)", "starting_structure": "a measured one from the Crystallography Open Database", "slab": {"atoms": 120, "thickness_A": 27.3, "surface_cell": {"a": 5.54, "b": 9.69, "gamma": 90.0}}}, "values": {"surface_energy_J_per_m2": 1.2, "ionisation_energy_eV": 4.98, "electron_affinity_eV": 2.4, "ionisation_energy_hse06_eV": 5.56, "electron_affinity_hse06_eV": 2.12, "gap_at_face_eV": 2.04, "filled_surface_states_above_valence_top_eV": 0.13, "empty_surface_states_below_conduction_bottom_eV": 0.42, "tensile_surface_stress_averaged_over_directions_N_per_m": -1.5, "outer_atoms_move_out_from_slab_middle_A": {"Ni": -0.5}, "moment_within_spheres_of_topmost_atoms_μB": {"Ni": 1.51}, "their_moment_within_spheres_in_the_crystal_μB": {"Ni": 1.7}}, "ground_state": {"method": "r²SCAN+U", "program": "dft", "energy_above_hull_meV_per_atom": 0, "magnetic_order": "antiferromagnetic"}, "notes_on_the_results": {"notes": ["The surface stress isn't converged with thickness: a thinner slab gives -1.8 N/m."]}, "run_times": {"this_property": ["The learned potential PET-OMat, first guess at the structure, which DFT may not use (20 atoms): 11 s on 4 vCPUs (AMD EPYC).", "The learned potential PET-OMat, screening and relaxations of candidate slabs, 4 runs: from 79 s (at most 96 atoms, 1 face) to 5.3 min (at most 96 atoms, 11 faces) on 16 vCPUs, summing to 13 min.", "r²SCAN+U relaxation in a fixed cell, 2 runs (80 atoms, spin-polarised, cell with vacuum, 6 steps): 6 s (6 k-points) and 6 s (4 k-points) on one H100 GPU.", "r²SCAN+U relaxation in a fixed cell, 4 runs (spin-polarised, cell with vacuum): from 85 s (60 atoms, 6 k-points, 5 steps) to 3.9 min (120 atoms, 4 k-points, 7 steps) on 16 vCPUs (AMD EPYC), summing to 11 min.", "r²SCAN+U single point (80 atoms, 9 k-points, spin-polarised, cell with vacuum): 5 s on one H100 GPU.", "r²SCAN+U single point, 3 runs (spin-polarised): from 23 s (20 atoms, 56 k-points) to 1.7 min (20 atoms, 81 k-points) on 4 vCPUs, summing to 3.4 min.", "r²SCAN+U single point, 9 runs (spin-polarised, cell with vacuum): from 29 s (60 atoms, 6 k-points) to 3.0 min (100 atoms, 8 k-points) on 16 vCPUs, summing to 16 min.", "r²SCAN+U single point with band energies, 4 runs (spin-polarised): from 10 s (20 atoms, 32 k-points, bands at 1 k-point) to 7.8 min (120 atoms, 12 k-points, bands at 22 k-points, cell with vacuum) on 16 vCPUs (AMD EPYC), summing to 20 min.", "HSE06 single point with band energies (20 atoms, 32 k-points, bands at 1 k-point, spin-polarised): 48 s on 16 vCPUs (AMD EPYC).", "HSE06 single point, 2 runs (80 atoms, spin-polarised, cell with vacuum): 93 min (6 k-points) and 95 min (4 k-points) on 32 vCPUs (AMD EPYC).", "HSE06 single point (60 atoms, 6 k-points, spin-polarised, cell with vacuum): 1.9 h on 16 vCPUs (AMD EPYC).", "Together these used 147 vCPU-hours and 18 s of an H100.", "These runs were for 3 cuts of its faces together."]}}